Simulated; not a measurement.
{"material": "amorphous Si₆₉Ta₂₅Mg₆ oxide", "family": "silicate, aluminate and oxynitride glasses", "design": {"Al": 0, "Mg": 6, "Sr": 0, "La": 0, "Y": 0, "Sc": 0, "Ta": 25, "Ti": 0, "nitrogen": 0}, "nominal_atomic_percent": {"Si": 22.51, "Ta": 8.16, "Mg": 1.96, "O": 67.37}, "method": "A learned potential (a NEP fitted to r²SCAN) cooled 16 melts of about 399 atoms from 3889 K at 7 K/ps in LAMMPS. Anions were kept from pairing in the melts, and any percentage of N in the name is of the anions. The densities and neighbours are the potential's, at 300 K, over the 16 that stayed amorphous. The mean coordination counts the anions around a cation, which lie within 2.7 Å of Mg, 2.1 Å of Si and 2.6 Å of Ta. The neighbours are counted in the same way. The rest are means over small cells, which the potential quenched faster. r²SCAN in the DFT code relaxed the atoms without spin, in a cell whose volume the potential had set, and HSE06 was run on the result. A gap lies between a cell's highest filled and lowest empty levels at Γ, so tail and defect states count. The formation energy is from the elements' crystals and O₂ and N₂ molecules, with no correction. The quench is many orders of magnitude faster than any real melt's, and the glass has no hydrogen or pores, so a deposited film may be denser or lighter. This composition may crystallise or unmix when it is really melted.", "check_against_measurements": {"summary": "This method's density was compared with 56 measurements on bulk silicate, aluminate and oxynitride glasses, of which 23 were new after the potential's last refit. It was 4% low on average and 11% low at worst, in the only glass with Ta, and a change between two glasses was off by 3.7% (root mean square). Only one glass had Ti, and every one with nitrogen also had Mg, Sr, Sc, Y or La. The number density is the same quantity over the known mean mass, so it has the same errors. No deposited film was compared, and nor was any gap, formation energy or coordination number.", "properties": {"density": {"bar": "met", "least_change_taken_as_resolved": "8%"}, "number density": {"bar": "met", "least_change_taken_as_resolved": "8%"}}}, "density_g_per_cm3": {"mean": 3.514, "standard_error": 0.015}, "atoms_per_nm3": {"mean": 65.498, "standard_error": 0.283}, "mean_coordination": {"mean": 4.333, "standard_error": 0.007}, "formation_energy_ev_per_atom": {"mean": -2.914, "standard_error": 0.005}, "r2scan_gap_ev": {"mean": 3.985, "standard_error": 0.156}, "hse06_gap_ev": {"mean": 5.149, "standard_error": 0.149}, "each_glass_density_g_per_cm3": [3.513, 3.523, 3.422, 3.46, 3.451, 3.468, 3.51, 3.447, 3.614, 3.554, 3.518, 3.55, 3.609, 3.492, 3.497, 3.598], "neighbours": {"Mg": {"O": {"number": 4.488, "distance_angstrom": 2.071}}, "Si": {"O": {"number": 4.001, "distance_angstrom": 1.625}}, "Ta": {"O": {"number": 5.213, "distance_angstrom": 1.959}}}, "small_cells": {"asked": 6, "relaxed": 6, "with_hse06": 6, "whose_relaxation_ended_early": 0, "with_crystalline_order": 0}, "run_times": ["a learned potential's quench at 7 K/ps in LAMMPS, 4 melts to a run, 4 runs (398 to 403 atoms): 3,294 to 3,853 s each on 4 vCPUs (AMD EPYC).", "a learned potential's quench of 6 small cells in LAMMPS (79 atoms): 287 s on 4 vCPUs (AMD EPYC).", "r²SCAN relaxation, 6 runs (77 to 81 atoms): 44 to 101 s each on 16 vCPUs (Intel Xeon).", "r²SCAN single point, 6 runs (77 to 81 atoms): 9 to 16 s each on 16 vCPUs (Intel Xeon).", "HSE06 single point, 6 runs (77 to 81 atoms): 20 to 63 s each on 16 vCPUs (AMD EPYC, Intel Xeon)."]}